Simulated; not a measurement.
{"formula": "BaAl2TeO6", "space_group": "C2/c", "property": "band gap", "method": {"name": "HSE06, without phonons or spin–orbit coupling, but for the values that name the coupling", "program": "dft", "known_error": "In our tests on crystals other than halides to which it gave 4 to 6 eV, HSE06 missed 14 measured band gaps by 0.4 eV on average, nearly always too narrow, and 28 edges of absorption by as much, either way."}, "notes": ["HSE06's band edges were sought on its k-mesh, at points where the ground state's bands lie at or near their edges, and where its own levels pointed to a narrower gap. So a place that symmetry doesn't fix is usually taken from those bands, and is only rough.", "The change that spin–orbit coupling makes to the gap is from HSE06 made self-consistent with it.", "Coordinates of k are in the reciprocal axes of the conventional cell."], "values": {"band_gap_eV": 4.66, "gap_type": "indirect, but nearly direct", "valence_top_at": "zone-boundary point k = (0.5, 0.5, 0)", "conduction_bottom_at": "near k = (0.67, 0, 0)", "least_direct_gap_eV": 4.68, "least_direct_gap_at": "near k = (0.75, 0.17, 0)", "band_gap_with_spin_orbit_eV": 4.63, "least_direct_gap_with_spin_orbit_eV": 4.65}, "structure": {"cell": {"a": 10.567, "b": 10.021, "c": 5.891, "beta": 106.76}, "sites": [["Ba", "4e", 0, 0.1487, 0.25], ["Al", "8f", 0.2286, 0.0913, 0.809], ["Te", "4e", 0, 0.6423, 0.25], ["O", "8f", 0.1098, 0.3489, 0.1002], ["O", "8f", 0.1168, 0.2276, 0.6886], ["O", "8f", 0.1898, 0.0115, 0.0504]], "relaxed_in": "r²SCAN", "starting_structure": "a calculated one from the Alexandria database"}, "ground_state": {"method": "r²SCAN", "program": "dft", "energy_above_hull_meV_per_atom": 96, "band_gap_eV": 3.75, "band_gap_with_spin_orbit_eV": 3.72, "magnetic_order": "none"}, "run_times": {"this_property": ["HSE06 single point with band energies, 2 runs (20 atoms): 14 s (12 k-points, bands at 2 k-points) and 21 s (24 k-points, bands at 5 k-points) on 16 vCPUs (AMD EPYC).", "HSE06+SOC single point with band energies (20 atoms, 12 k-points, bands at 2 k-points): 84 s on 16 vCPUs (AMD EPYC).", "Together these used 32 vCPU-minutes."]}}